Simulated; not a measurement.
{"series": "Grain boundaries in Rh (fcc): symmetric tilt about [-111]", "what_changes": "the tilt angle, which is 0° on (110)", "about": "These values are gathered from the members' own records, and the series may have further members that aren't given here. A pair of members is compared in the methods that have both. The methods disagree on it if two put it in opposite orders, each by more than any stated margin, and it's otherwise too close to tell if one is within that margin. Signs are counted likewise. A percentage is null where the mean size is within the margin. Agreement between methods doesn't show that they're right.", "quantities": [{"quantity": "the boundary's energy, in J/m²", "methods_and_checks": ["DFT at 0 K in the DFT code, on the lowest form that a search with potentials found, but for any that was set aside. r²SCAN relaxed it, and PBEsol and RPBE are single points, scaled to their own bulk volumes. The parted faces keep the boundary's repeat, with no larger reconstruction, and may keep part of the boundary. This sort missed its lab check, of clean boundaries in metals. The median of three of our higher-energy boundaries stood for a polycrystal. The energies were measured hot, and ours are at 0 K. Works of separation are unchecked."], "members": [{"member": "13.2°, Σ57 (871)[-111] symmetric tilt boundary", "note": "Few or none of the search's random starts led straight to this form, so a lower one may well exist. With all its atoms free, the cleaved cell's thin grains or its second boundary changed, and r²SCAN's work of separation was 3.02 J/m². So the half of it around that boundary was held, which can leave the work a few per cent high. The grains are distorted even in their middles (an atom's neighbours lie up to 0.13 Å from their places), so the two boundaries interact. ", "r²SCAN": 1.286, "PBEsol": 1.414, "RPBE": 1.156}, {"member": "15.2°, Σ43 (761)[-111] symmetric tilt boundary", "note": "A lower candidate was set aside, since its grains had distorted to their middles or its relaxation hadn't ended. The grains are distorted even in their middles (an atom's neighbours lie up to 0.17 Å from their places), so the two boundaries interact. ", "r²SCAN": 1.335, "PBEsol": 1.468, "RPBE": 1.2}, {"member": "17.9°, Σ31 (651)[-111] symmetric tilt boundary", "r²SCAN": 1.428, "PBEsol": 1.57, "RPBE": 1.284}, {"member": "21.8°, Σ21 (541)[-111] symmetric tilt boundary", "note": "Few or none of the search's random starts led straight to this form, so a lower one may well exist.", "r²SCAN": 1.538, "PBEsol": 1.685, "RPBE": 1.377}, {"member": "24.4°, Σ67 (972)[-111] symmetric tilt boundary", "r²SCAN": 1.564, "PBEsol": 1.716, "RPBE": 1.401}, {"member": "27.8°, Σ13 (431)[-111] symmetric tilt boundary", "note": "With all its atoms free, the cleaved cell's thin grains or its second boundary changed, and r²SCAN's work of separation was 3.78 J/m². So the half of it around that boundary was held, which can leave the work a few per cent high.", "r²SCAN": 1.578, "PBEsol": 1.766, "RPBE": 1.433}, {"member": "32.2°, Σ39 (752)[-111] symmetric tilt boundary", "r²SCAN": 1.557, "PBEsol": 1.747, "RPBE": 1.416}, {"member": "38.2°, Σ7 (321)[-111] symmetric tilt boundary", "r²SCAN": 1.348, "PBEsol": 1.522, "RPBE": 1.233}, {"member": "43.6°, Σ49 (853)[-111] symmetric tilt boundary", "r²SCAN": 1.425, "PBEsol": 1.601, "RPBE": 1.299}, {"member": "46.8°, Σ19 (532)[-111] symmetric tilt boundary", "r²SCAN": 1.379, "PBEsol": 1.546, "RPBE": 1.255}, {"member": "50.6°, Σ37 (743)[-111] symmetric tilt boundary", "r²SCAN": 1.375, "PBEsol": 1.536, "RPBE": 1.248}, {"member": "52.7°, Σ61 (954)[-111] symmetric tilt boundary", "r²SCAN": 1.348, "PBEsol": 1.508, "RPBE": 1.224}, {"member": "60.0°, Σ3 (112)[1-10] symmetric tilt boundary", "r²SCAN": 0.969, "PBEsol": 1.089, "RPBE": 0.883}], "agreement": {"margin": 0.02, "all methods": {"on_each_member's_sign": {"agree": 13, "disagree": 0}, "on_each_pair's_order": {"agree": 68, "disagree": 0, "too_close_to_tell": 10}}, "PBEsol against r²SCAN": {"on_each_member's_sign": {"agree": 13, "disagree": 0}, "on_each_pair's_order": {"agree": 68, "disagree": 0, "too_close_to_tell": 10}, "mean_difference": 0.157, "mean_absolute_difference_as_percent_of_the_mean_size": 11.2, "mean_absolute_difference_in_changes_between_members_as_percent_of_their_mean_size": 15.4}, "RPBE against r²SCAN": {"on_each_member's_sign": {"agree": 13, "disagree": 0}, "on_each_pair's_order": {"agree": 68, "disagree": 0, "too_close_to_tell": 10}, "mean_difference": -0.132, "mean_absolute_difference_as_percent_of_the_mean_size": 9.5, "mean_absolute_difference_in_changes_between_members_as_percent_of_their_mean_size": 13.0}}}, {"quantity": "the work of separation, in J/m²", "methods_and_checks": ["DFT at 0 K in the DFT code, on the lowest form that a search with potentials found, but for any that was set aside. r²SCAN relaxed it, and PBEsol and RPBE are single points, scaled to their own bulk volumes. The parted faces keep the boundary's repeat, with no larger reconstruction, and may keep part of the boundary. This sort missed its lab check, of clean boundaries in metals. The median of three of our higher-energy boundaries stood for a polycrystal. The energies were measured hot, and ours are at 0 K. Works of separation are unchecked."], "members": [{"member": "13.2°, Σ57 (871)[-111] symmetric tilt boundary", "note": "Few or none of the search's random starts led straight to this form, so a lower one may well exist. With all its atoms free, the cleaved cell's thin grains or its second boundary changed, and r²SCAN's work of separation was 3.02 J/m². So the half of it around that boundary was held, which can leave the work a few per cent high. The grains are distorted even in their middles (an atom's neighbours lie up to 0.13 Å from their places), so the two boundaries interact. ", "r²SCAN": 4.11, "PBEsol": 4.49, "RPBE": 3.26}, {"member": "15.2°, Σ43 (761)[-111] symmetric tilt boundary", "note": "A lower candidate was set aside, since its grains had distorted to their middles or its relaxation hadn't ended. The grains are distorted even in their middles (an atom's neighbours lie up to 0.17 Å from their places), so the two boundaries interact. ", "r²SCAN": 4.05, "PBEsol": 4.42, "RPBE": 3.19}, {"member": "17.9°, Σ31 (651)[-111] symmetric tilt boundary", "r²SCAN": 3.95, "PBEsol": 4.3, "RPBE": 3.1}, {"member": "21.8°, Σ21 (541)[-111] symmetric tilt boundary", "note": "Few or none of the search's random starts led straight to this form, so a lower one may well exist.", "r²SCAN": 3.83, "PBEsol": 4.18, "RPBE": 2.99}, {"member": "24.4°, Σ67 (972)[-111] symmetric tilt boundary", "r²SCAN": 3.82, "PBEsol": 4.16, "RPBE": 2.98}, {"member": "27.8°, Σ13 (431)[-111] symmetric tilt boundary", "note": "With all its atoms free, the cleaved cell's thin grains or its second boundary changed, and r²SCAN's work of separation was 3.78 J/m². So the half of it around that boundary was held, which can leave the work a few per cent high.", "r²SCAN": 3.79, "PBEsol": 4.09, "RPBE": 2.93}, {"member": "32.2°, Σ39 (752)[-111] symmetric tilt boundary", "r²SCAN": 3.81, "PBEsol": 4.11, "RPBE": 2.96}, {"member": "38.2°, Σ7 (321)[-111] symmetric tilt boundary", "r²SCAN": 4.01, "PBEsol": 4.34, "RPBE": 3.15}, {"member": "43.6°, Σ49 (853)[-111] symmetric tilt boundary", "r²SCAN": 3.92, "PBEsol": 4.22, "RPBE": 3.05}, {"member": "46.8°, Σ19 (532)[-111] symmetric tilt boundary", "r²SCAN": 3.96, "PBEsol": 4.25, "RPBE": 3.08}, {"member": "50.6°, Σ37 (743)[-111] symmetric tilt boundary", "r²SCAN": 3.94, "PBEsol": 4.23, "RPBE": 3.06}, {"member": "52.7°, Σ61 (954)[-111] symmetric tilt boundary", "r²SCAN": 3.94, "PBEsol": 4.24, "RPBE": 3.07}, {"member": "60.0°, Σ3 (112)[1-10] symmetric tilt boundary", "r²SCAN": 4.25, "PBEsol": 4.57, "RPBE": 3.35}], "agreement": {"margin": 0.04, "all methods": {"on_each_member's_sign": {"agree": 13, "disagree": 0}, "on_each_pair's_order": {"agree": 59, "disagree": 0, "too_close_to_tell": 19}}, "PBEsol against r²SCAN": {"on_each_member's_sign": {"agree": 13, "disagree": 0}, "on_each_pair's_order": {"agree": 59, "disagree": 0, "too_close_to_tell": 19}, "mean_difference": 0.325, "mean_absolute_difference_as_percent_of_the_mean_size": 8.2, "mean_absolute_difference_in_changes_between_members_as_percent_of_their_mean_size": 24.1}, "RPBE against r²SCAN": {"on_each_member's_sign": {"agree": 13, "disagree": 0}, "on_each_pair's_order": {"agree": 61, "disagree": 0, "too_close_to_tell": 17}, "mean_difference": -0.862, "mean_absolute_difference_as_percent_of_the_mean_size": 21.8, "mean_absolute_difference_in_changes_between_members_as_percent_of_their_mean_size": 13.4}}}, {"quantity": "the excess volume, in Å³/Å²", "methods_and_checks": ["DFT at 0 K in the DFT code, on the lowest form that a search with potentials found, but for any that was set aside. r²SCAN relaxed it, and PBEsol and RPBE are single points, scaled to their own bulk volumes. The parted faces keep the boundary's repeat, with no larger reconstruction, and may keep part of the boundary. This sort missed its lab check, of clean boundaries in metals. The median of three of our higher-energy boundaries stood for a polycrystal. The energies were measured hot, and ours are at 0 K. Works of separation are unchecked."], "members": [{"member": "13.2°, Σ57 (871)[-111] symmetric tilt boundary", "note": "Few or none of the search's random starts led straight to this form, so a lower one may well exist. With all its atoms free, the cleaved cell's thin grains or its second boundary changed, and r²SCAN's work of separation was 3.02 J/m². So the half of it around that boundary was held, which can leave the work a few per cent high. The grains are distorted even in their middles (an atom's neighbours lie up to 0.13 Å from their places), so the two boundaries interact. ", "r²SCAN": 0.25}, {"member": "15.2°, Σ43 (761)[-111] symmetric tilt boundary", "note": "A lower candidate was set aside, since its grains had distorted to their middles or its relaxation hadn't ended. The grains are distorted even in their middles (an atom's neighbours lie up to 0.17 Å from their places), so the two boundaries interact. ", "r²SCAN": 0.24}, {"member": "17.9°, Σ31 (651)[-111] symmetric tilt boundary", "r²SCAN": 0.28}, {"member": "21.8°, Σ21 (541)[-111] symmetric tilt boundary", "note": "Few or none of the search's random starts led straight to this form, so a lower one may well exist.", "r²SCAN": 0.32}, {"member": "24.4°, Σ67 (972)[-111] symmetric tilt boundary", "r²SCAN": 0.32}, {"member": "27.8°, Σ13 (431)[-111] symmetric tilt boundary", "note": "With all its atoms free, the cleaved cell's thin grains or its second boundary changed, and r²SCAN's work of separation was 3.78 J/m². So the half of it around that boundary was held, which can leave the work a few per cent high.", "r²SCAN": 0.29}, {"member": "32.2°, Σ39 (752)[-111] symmetric tilt boundary", "r²SCAN": 0.28}, {"member": "38.2°, Σ7 (321)[-111] symmetric tilt boundary", "r²SCAN": 0.25}, {"member": "43.6°, Σ49 (853)[-111] symmetric tilt boundary", "r²SCAN": 0.27}, {"member": "46.8°, Σ19 (532)[-111] symmetric tilt boundary", "r²SCAN": 0.26}, {"member": "50.6°, Σ37 (743)[-111] symmetric tilt boundary", "r²SCAN": 0.26}, {"member": "52.7°, Σ61 (954)[-111] symmetric tilt boundary", "r²SCAN": 0.26}, {"member": "60.0°, Σ3 (112)[1-10] symmetric tilt boundary", "r²SCAN": 0.21}]}]}